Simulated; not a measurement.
{"formula": "RbOsOBr4", "space_group": "C2/m", "property": "a calculation that gave no result", "of": {"calculation": "a Mössbauer calculation", "settings": {"element": "Os"}}, "method": {"name": "a Mössbauer calculation, for the crystal as relaxed in r²SCAN+rVV10", "program": "dft"}, "notes": ["The remaining notes are on the crystal's structure and ground state.", "Without a U, the gap in r²SCAN+rVV10 of a compound with moments on an open d shell can be several times too narrow.", "r²SCAN+rVV10 can choose the wrong magnetic order, or give one to a crystal that really has none."], "caution": "The crystal's structure or ground state is in some doubt; see the notes after the results.", "structure": {"cell": {"a": 12.967, "b": 3.764, "c": 7.9, "beta": 108.75}, "sites": [["Rb", "2a", 0, 0, 0], ["Os", "2d", 0, 0.5, 0.5], ["O", "2c", 0, 0, 0.5], ["Br", "4i", 0.3507, 0, 0.2031], ["Br", "4i", 0.3588, 0, 0.6507]], "relaxed_in": "r²SCAN+rVV10", "starting_structure": "a calculated one from the Open Quantum Materials Database"}, "ground_state": {"method": "r²SCAN+rVV10", "program": "dft", "energy_above_hull_meV_per_atom": 30, "magnetic_order": "antiferromagnetic"}, "notes_on_the_results": {"notes": ["The electrons settled in another state when they were calculated again.", "The remaining notes are on the crystal's structure and ground state.", "The ground state leaves out spin–orbit coupling, which is strong on Os, and can change or remove the moments, and with them the order and any gap.", "A further run with spin–orbit coupling ended with markedly other moments than the ground state's, which may or may not be the coupling's doing."]}, "run_times": {"this_calculation": ["r²SCAN+rVV10 single point with electric field gradients, 3 runs (14 atoms, 120 k-points, spin-polarised, 800 eV cutoff): 19 to 30 min each on 16 vCPUs (Intel Xeon), summing to 74 min."]}}